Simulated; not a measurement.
{"step": "Zn(C2H5)(acac)* → Zn(C2H5)* + acac*", "abbreviations": {"acac": "acetylacetonate, C5H7O2"}, "face": "Rh(111)", "about": "Part of a network of reactions for the thermal atomic layer deposition of Rh on itself. The slab was cut from the crystal at rev-vdW-DF2's lattice (a = 3.811 Å), and is 6.6 Å thick, with its lowest 50% of atoms held. In rev-vdW-DF2's tests of this slab with Cl, CO and an adatom, a finer k-mesh than the energies' moved an energy of adsorption by up to 0.01 eV (0.6%), a wider cell (where the site was the same) by 0.04 eV (2.1%), and more held layers by 0.06 eV (3.0%), where the percentages are of those energies' mean size. The clean slab has no moment in rev-vdW-DF2, but r²SCAN+rVV10 has a magnetic state that is 3 meV an atom lower, which isn't used.", "method": "Plane-wave PAW DFT in our DFT code. rev-vdW-DF2 made the structures and vibrations, from starts that learned potentials proposed, and r²SCAN+rVV10, optB88-vdW and RPBE are single points on those structures. optB88-vdW is close kin to rev-vdW-DF2, so their agreement shows little, and RPBE has no dispersion, so it binds large fragments too weakly. A star marks what is adsorbed. Each fragment is alone in its cell on a clean face, where a film that grows is crowded and rough. Energies are electronic, with no zero-point energy unless they say so. The slab is Rh100, with its lowest 50 atoms held, in a cell of 1.57 nm² by 25 Å, with a dipole correction. Its k-mesh is 2×2 shifted for structures and 3×3 for energies, which are extrapolated from a Gaussian smearing of 0.2 eV. Each energy had a search for lower electronic states. rev-vdW-DF2's also tested for a magnet, and the other methods have spin only where it found one. Wavenumbers are with the slab held still, so by the reduced mass the stretch of a bond to one of its atoms is too low, by up to about half where that atom is much the lighter. Reactants and products are each at their lowest found, and apart, from runs that aren't among those timed here. Free molecules and solids were relaxed in rev-vdW-DF2 too, in cells and meshes of their own, and each method has one cutoff for them and the slab. Atoms count as bonded within 1.22 times the sum of their covalent radii plus 0.1 Å, and hollows of different stacking aren't told apart.", "search": "The learned potential PET-MAD began 32 scans, and refined the lowest, which it also tried at 24 other places. Another learned potential climbed from 32 copies of the lowest tops. DFT tried 2 of the lowest paths, and a lower one may exist. Moves between sites and conformers are taken to be faster than the step. One calculator jumped between all these structures, which is the likely cause of any warning on its trajectory's energy.", "known_errors": ["Against 15 barriers of small molecules on Ru, Rh, Ir and NiAl, derived from measurements (three are those of functionals that match molecular beams, one of them RPBE), the mean absolute error was 0.41 eV (46% of the mean size) in rev-vdW-DF2, 0.50 (55%) in r²SCAN+rVV10, 0.35 (39%) in optB88-vdW and 0.16 (18%) in RPBE. On average rev-vdW-DF2 put the 7 from the gas 0.56 eV (77%) too low, the 5 splittings on the surface 0.29 eV (31%) too low and the 3 recombinations 0.28 eV (22%) too high. In rev-vdW-DF2, 29 differences between them of over 0.2 eV (0.87 on average) were 58% off, and 86% had the right sign. So rev-vdW-DF2 missed our pass mark (0.2 eV and 25%, with differences under 50% off and 85% right in sign). RPBE met it. Trends between faces are barely tested. No measured case had a halogen, a precursor or a large ligand, or was on Mo or a silicide.", "In all 26 whole reactions that were checked against tabulated enthalpies (of metal halides, carbonyls and RuO₄), all four methods put the way from the gaseous precursor to the film too far uphill, by a mean 1.6 to 1.9 eV a molecule (47% to 57% of the mean size). Their spread doesn't show this error, and how it's shared among the steps is unknown.", "A random 162 steps were searched again on PET-MAD alone, about three times as hard and from another seed. In rev-vdW-DF2 its top was over 0.1 eV lower (about 14% of a typical barrier) in 24, and that much higher in 11. Only 10 of the lower ones were converged saddles that lead to the products, and those were at most 0.5 eV lower.", "As a test of the program alone, VASP made r²SCAN+rVV10 single points on the same structures for 1099 steps of smaller fragments without spin. Its barriers differed from our DFT code's by a mean 0.004 eV (0.6% of their mean size), and by at most 0.03."], "outcome": "The top is a saddle that was converged on DFT's forces, with a negative curvature along its mode. DFT relaxations from its two sides gave the structures before and after it. Those could stop at 0.05 eV/Å, so either may be a shelf and no true minimum.", "top_above_the_reactants_eV": {"rev-vdW-DF2": 0.15, "r²SCAN+rVV10": 0.36, "optB88-vdW": 0.16, "RPBE": 0.01, "range": "0.35 eV, 206% of their mean size (0.21 eV without RPBE)"}, "top_above_the_free_molecule_eV": {"rev-vdW-DF2": -2.21, "r²SCAN+rVV10": -2.67, "optB88-vdW": -2.21, "RPBE": 0.17, "range": "2.84 eV, 156% of their mean size (0.46 eV without RPBE)", "signs": "differ, but only by RPBE's"}, "reaction_energy_eV": {"rev-vdW-DF2": 0.02, "r²SCAN+rVV10": 0.21, "optB88-vdW": 0.05, "RPBE": -0.28, "range": "0.49 eV, 350% of their mean size (0.19 eV without RPBE)", "signs": "differ, but only by RPBE's"}, "rates": {"about": "By transition-state theory, at kT/h over the highest in free energy of the top and the two sides, with no tunnelling, diffusion or count of equivalent paths. Where two fragments meet, a constant is per site, and is to be multiplied by both coverages. The adsorbate's atoms vibrate harmonically on a rigid slab, with imaginary modes and those under 50 cm⁻¹ raised to that, which understates the entropy of what is loosely bound.", "°C": [200, 300, 400], "forward": {"rev-vdW-DF2_zero_point_change_to_the_top_eV": 0.01, "rev-vdW-DF2_prefactor_over_the_top_at_300_°C_per_s": "8.4e+12", "log10_rate_constant_per_s": {"rev-vdW-DF2": [11.2, 11.5, 11.7], "r²SCAN+rVV10": [9.0, 9.7, 10.2], "optB88-vdW": [11.1, 11.5, 11.7], "RPBE": [12.7, 12.7, 12.8], "range": [3.7, 3.0, 2.6], "range_without_RPBE": [2.2, 1.8, 1.5]}}, "backward": {"rev-vdW-DF2_zero_point_change_to_the_top_eV": 0.0, "rev-vdW-DF2_prefactor_over_the_top_at_300_°C_per_s": "1.4e+12", "log10_rate_constant_per_s": {"rev-vdW-DF2": [10.8, 11.0, 11.2], "r²SCAN+rVV10": [10.6, 10.9, 11.1], "optB88-vdW": [11.0, 11.2, 11.3], "RPBE": [9.1, 9.6, 10.0], "range": [1.9, 1.6, 1.3], "range_without_RPBE": [0.4, 0.3, 0.2]}}, "from_the_gas": {"about": "Of an ideal gas that is trapped at every collision, and then either leaves or takes this step, on 15 sites a nm².", "collisions_per_site_and_s_at_10_Pa": [5800.0, 5300.0, 4900.0], "log10_chance_per_collision": {"rev-vdW-DF2": [0.0, 0.0, 0.0], "r²SCAN+rVV10": [0.0, 0.0, 0.0], "optB88-vdW": [0.0, 0.0, 0.0], "RPBE": [-9.0, -8.6, -8.3], "range": [9.0, 8.6, 8.3], "range_without_RPBE": [0.0, 0.0, 0.0]}}}, "in_rev-vdW-DF2": {"apart": {"Zn(C2H5)(acac)*": "Zn to 3 Rh; C to 1 Rh (×3); O to 1 Rh", "Zn(C2H5)*": "Zn to 3 Rh", "acac*": "C to 1 Rh (×3); O to 2 Rh; O to 1 Rh"}, "along_the_path": {"before": {"eV_against_the_top_on_the_structures_mesh": -0.08, "parting_Zn1–O14_Å": 2.12, "bonded": "Zn to 3 Rh; C to 1 Rh (×3); O to 1 Rh (×2)"}, "top": {"eV_against_the_top_on_the_structures_mesh": 0.0, "parting_Zn1–O14_Å": 2.69, "bonded": "Zn to 3 Rh; C to 1 Rh (×3); O to 2 Rh; O to 1 Rh"}, "after": {"eV_against_the_top_on_the_structures_mesh": -0.09, "parting_Zn1–O14_Å": 3.73, "bonded": "Zn to 3 Rh; C to 1 Rh (×3); O to 2 Rh (×2)"}}, "at_the_top": {"bonds_to_the_slab_Å": {"Zn1–Rh(s)": [2.55, 2.6, 2.92], "C13–Rh(s)": [2.13], "O14–Rh(s)": [2.14, 2.34], "C15–Rh(s)": [2.22], "C17–Rh(s)": [2.21], "O22–Rh(s)": [2.1]}, "own_bonds_Å": {"Zn1–C2": 1.97, "C2–C5": 1.52, "C9–C13": 1.51, "C13–O14": 1.37, "C13–C15": 1.48, "C15–C17": 1.45, "C17–C18": 1.51, "C17–O22": 1.33}, "bader_charge_e": -0.41, "bader_charges_e": {"Zn1": 0.62, "C2": -0.24, "C5": 0.04, "C9": 0.02, "C13": 0.5, "O14": -0.98, "C15": -0.1, "C17": 0.6, "C18": 0.02, "O22": -1.02}, "work_function_eV": {"clean": 5.42, "with_it": 4.84}, "d_band_centre_of_the_bonded_atoms_when_clean_eV": -1.77, "largest_move_of_a_slab_atom_Å": 0.15, "wavenumbers_cm-1": "18i 16 56 64 67 73 101 128 139 156 182 206 221 225 232 239 279 288 308 363 400 469 488 495 561 608 612 792 833 875 894 924 934 977 985 986 997 1084 1113 1152 1203 1208 1253 1338 1341 1352 1379 1395 1403 1406 1414 1415 1440 1446 2886 2907 2914 2946 2946 2976 2977 2989 3013 3017 3018 3038", "structure_Å": "Zn1 0.00 0.00 2.15; C2 0.09 -0.10 4.12; H3 0.13 -1.17 4.35; H4 1.07 0.34 4.40; C5 -1.07 0.60 4.82; H6 -1.08 1.68 4.60; H7 -2.04 0.18 4.51; H8 -0.99 0.49 5.91; C9 -2.67 3.94 3.00; H10 -3.63 4.47 3.02; H11 -2.44 3.57 4.02; H12 -1.88 4.64 2.71; C13 -2.70 2.77 2.04; O14 -1.47 2.23 1.79; C15 -3.88 1.87 2.13; H16 -4.74 2.38 2.59; C17 -3.98 0.43 2.19; C18 -5.13 -0.17 2.97; H19 -4.80 -0.36 4.00; H20 -6.01 0.49 2.99; H21 -5.42 -1.15 2.54; O22 -2.95 -0.40 2.00; Rh(s) -0.38 -1.31 -0.01; Rh(s) -1.68 1.06 0.00; Rh(s) 1.00 1.07 0.00; Rh(s) -3.12 3.44 0.06; Rh(s) -0.40 3.40 0.07; Rh(s) -4.48 1.10 0.14; Rh(s) -3.09 -1.25 0.09"}}, "notes": ["Whatever has over nine atoms other than H is in a wider cell than the rest. Each energy is taken against its own cell's clean slab.", "In RPBE the reactant lies above the free molecule at this structure, so that method's rates here mean little.", "No barrier was sought between the gas and its adsorbed state."], "run_times": ["a search for a fragment's poses with the learned potential PET-MAD (122 atoms): 1,194 s on 16 vCPUs (Intel Xeon).", "a search for a step's saddles with the learned potential PET-MAD (122 atoms): 2,505 s on 16 vCPUs (AMD EPYC).", "rev-vdW-DF2 search for a saddle and its ends in our DFT code, with the learned potential PET-MAD choosing the steps, 2 runs (122 atoms): 786 to 1,586 s each on 16 vCPUs (AMD EPYC).", "rev-vdW-DF2 relaxation of a slab in our DFT code (100 atoms): 59 s on 16 vCPUs (AMD EPYC).", "rev-vdW-DF2 single point on a slab in our DFT code, with a search for lower electronic states, 3 runs (100 to 122 atoms): 37 to 997 s each on 16 vCPUs (AMD EPYC).", "r²SCAN+rVV10 single point on a slab in our DFT code, with a search for lower electronic states, 2 runs (100 to 122 atoms): 352 to 579 s each on 16 vCPUs (AMD EPYC).", "optB88-vdW single point on a slab in our DFT code, with a search for lower electronic states, 2 runs (100 to 122 atoms): 75 to 163 s each on 16 vCPUs (AMD EPYC, Intel Xeon).", "RPBE single point on a slab in our DFT code, with a search for lower electronic states, 2 runs (100 to 122 atoms): 57 to 169 s each on 16 vCPUs (AMD EPYC, Intel Xeon).", "searches for saddles and their ends with a learned potential, and not DFT (122 atoms): 12 s on one shared H100.", "rev-vdW-DF2 force constants of an adsorbate by finite differences in our DFT code, 4 runs (122 atoms): 1,137 to 2,009 s each on 16 vCPUs (AMD EPYC, Intel Xeon)."]}